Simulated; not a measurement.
{"formula": "ErFeO3", "space_group": "Pnma", "property": "permittivity and refractive index", "units": {}, "notes": ["The starting structure is a measured one from the Crystallography Open Database, with 20 atoms in the primitive cell.", "Our PAW files hold the 4f electrons of Er in the core, as those of a trivalent ion, so its 4f moments and levels are left out unless a method treats that shell by name.", "The ground states with a U are in r²SCAN+U (U = 2.5 eV on Fe) and PBE+U (U = 3.5 eV on Fe).", "Each ground state has the lowest of a few collinear magnetic orders, which needn't be the real crystal's.", "A method without structure_from relaxed the crystal itself. Its time sums all of its runs on this crystal, with any search of magnetic orders. A method with structure_from starts from that ground state, whose runs its time leaves out, and so does one with relaxed_again_from, which then relaxes the crystal by its own method. Runs on elements and free atoms, which many crystals share, are mostly left out too. Machines differ, so like runs' times can differ severalfold. K-points are counted before symmetry."], "calculated": {"GGAs": [{"method": "PBE", "program": "dft", "structure_from": "PBE", "calculation": "the dielectric response", "magnetic_order_of_its_ground_state": "antiferromagnetic", "qualified_as": {"refractive index": "of the electrons alone, at long wavelengths", "birefringence": "of the electrons alone, at long wavelengths; in size"}, "caution": "Some of these results are doubtful; see the notes after them.", "values": {"static permittivity": 53.2, "electronic permittivity": 11.9, "refractive index": 3.45, "birefringence": 0.233}, "details": {"static permittivity": "a mean over directions, with 53.3 along a, 60.3 along b and 45.8 along c of the calculated Pnma cell", "electronic permittivity": "a mean over directions, with 12.7 along a, 11.9 along b and 11.1 along c of the calculated Pnma cell", "refractive index": "a mean over directions, with 3.57 along a, 3.45 along b and 3.33 along c of the calculated Pnma cell"}, "vCPU_hours": 11, "longest_run": "PBE DFPT Γ-point phonons, permittivity and Born charges with their ground state (20 atoms, 180 k-points, 960-point k-mesh for the field's response in a reduced basis, spin-polarised): 43 min on 16 vCPUs (AMD EPYC)", "notes_on_the_results": {"notes": ["In PBE, whose gaps are usually too narrow, the least direct gap is only 0.56 eV, so the index and the figures that follow from it may be too large."]}}, {"method": "PBEsol", "program": "dft", "structure_from": "PBEsol", "calculation": "the dielectric response", "magnetic_order_of_its_ground_state": "antiferromagnetic", "qualified_as": {"refractive index": "of the electrons alone, at long wavelengths", "birefringence": "of the electrons alone, at long wavelengths; in size"}, "caution": "Some of these results are doubtful; see the notes after them.", "values": {"static permittivity": 57.3, "electronic permittivity": 16.1, "refractive index": 4.01, "birefringence": 0.383}, "details": {"static permittivity": "a mean over directions, with 61 along a, 64.7 along b and 46.2 along c of the calculated Pnma cell", "electronic permittivity": "a mean over directions, with 17 along a, 17.1 along b and 14.1 along c of the calculated Pnma cell", "refractive index": "a mean over directions, with 4.13 along a, 4.14 along b and 3.76 along c of the calculated Pnma cell"}, "vCPU_hours": 14, "longest_run": "PBEsol DFPT Γ-point phonons, permittivity and Born charges with their ground state (20 atoms, 200 k-points, 1,680-point k-mesh for the field's response in a reduced basis, spin-polarised): 27 min on 32 vCPUs (Intel Xeon)", "notes_on_the_results": {"notes": ["The k-mesh may be coarse for the vibrations. It wasn't refined further, since a small error in their forces would change the static permittivity by under 4%.", "In PBEsol, whose gaps are usually too narrow, the least direct gap is only 0.33 eV, so the index and the figures that follow from it may be too large."]}}, {"method": "revPBE", "program": "dft", "structure_from": "revPBE", "calculation": "the dielectric response", "magnetic_order_of_its_ground_state": "antiferromagnetic", "qualified_as": {"refractive index": "of the electrons alone, at long wavelengths", "birefringence": "of the electrons alone, at long wavelengths; in size"}, "caution": "Some of these results are doubtful; see the notes after them.", "values": {"static permittivity": 53.6, "electronic permittivity": 10.4, "refractive index": 3.23, "birefringence": 0.185}, "details": {"static permittivity": "a mean over directions, with 51.9 along a, 62.2 along b and 46.6 along c of the calculated Pnma cell", "electronic permittivity": "a mean over directions, with 11.2 along a, 10.2 along b and 9.96 along c of the calculated Pnma cell", "refractive index": "a mean over directions, with 3.34 along a, 3.19 along b and 3.16 along c of the calculated Pnma cell"}, "vCPU_hours": 9.4, "longest_run": "revPBE DFPT Γ-point phonons, permittivity and Born charges with their ground state (20 atoms, 180 k-points, 720-point k-mesh for the field's response in a reduced basis, spin-polarised): 35 min on 16 vCPUs (AMD EPYC)", "notes_on_the_results": {"notes": ["In revPBE, whose gaps are usually too narrow, the least direct gap is only 0.70 eV, so the index and the figures that follow from it may be too large."]}}, {"method": "RPBE", "program": "dft", "structure_from": "RPBE", "calculation": "the dielectric response", "magnetic_order_of_its_ground_state": "antiferromagnetic", "qualified_as": {"refractive index": "of the electrons alone, at long wavelengths", "birefringence": "of the electrons alone, at long wavelengths; in size"}, "caution": "Some of these results are doubtful; see the notes after them.", "values": {"static permittivity": 54.4, "electronic permittivity": 10.1, "refractive index": 3.17, "birefringence": 0.172}, "details": {"static permittivity": "a mean over directions, with 52 along a, 63.9 along b and 47.2 along c of the calculated Pnma cell", "electronic permittivity": "a mean over directions, with 10.8 along a, 9.76 along b and 9.66 along c of the calculated Pnma cell", "refractive index": "a mean over directions, with 3.28 along a, 3.12 along b and 3.11 along c of the calculated Pnma cell"}, "vCPU_hours": 18, "longest_run": "RPBE DFPT Γ-point phonons, permittivity and Born charges with their ground state (20 atoms, 180 k-points, 720-point k-mesh for the field's response in a reduced basis, spin-polarised): 68 min on 16 vCPUs (Intel Xeon)", "notes_on_the_results": {"notes": ["In RPBE, whose gaps are usually too narrow, the least direct gap is only 0.74 eV, so the index and the figures that follow from it may be too large."]}}], "GGAs with dispersion forces": [{"method": "PBE+D3", "program": "dft", "structure_from": "PBE+D3", "calculation": "the dielectric response", "magnetic_order_of_its_ground_state": "antiferromagnetic", "qualified_as": {"refractive index": "of the electrons alone, at long wavelengths", "birefringence": "of the electrons alone, at long wavelengths; in size"}, "caution": "Some of these results are doubtful; see the notes after them.", "values": {"static permittivity": 50.2, "electronic permittivity": 12.7, "refractive index": 3.56, "birefringence": 0.261}, "details": {"static permittivity": "a mean over directions, with 51.4 along a, 55.7 along b and 43.3 along c of the calculated Pnma cell", "electronic permittivity": "a mean over directions, with 13.5 along a, 12.9 along b and 11.7 along c of the calculated Pnma cell", "refractive index": "a mean over directions, with 3.67 along a, 3.59 along b and 3.41 along c of the calculated Pnma cell"}, "vCPU_hours": 9.3, "longest_run": "PBE+D3 DFPT Γ-point phonons, permittivity and Born charges with their ground state (20 atoms, 180 k-points, 1,152-point k-mesh for the field's response in a reduced basis, spin-polarised): 17 min on 32 vCPUs (AMD EPYC)", "notes_on_the_results": {"notes": ["In PBE+D3, whose gaps are usually too narrow, the least direct gap is only 0.51 eV, so the index and the figures that follow from it may be too large."]}}, {"method": "revPBE+D3", "program": "dft", "structure_from": "revPBE+D3", "calculation": "the dielectric response", "magnetic_order_of_its_ground_state": "antiferromagnetic", "qualified_as": {"refractive index": "of the electrons alone, at long wavelengths", "birefringence": "of the electrons alone, at long wavelengths; in size"}, "caution": "Some of these results are doubtful; see the notes after them.", "values": {"static permittivity": 46.4, "electronic permittivity": 11.4, "refractive index": 3.37, "birefringence": 0.224}, "details": {"static permittivity": "a mean over directions, with 46.9 along a, 51.1 along b and 41.1 along c of the calculated Pnma cell", "electronic permittivity": "a mean over directions, with 12.1 along a, 11.4 along b and 10.6 along c of the calculated Pnma cell", "refractive index": "a mean over directions, with 3.48 along a, 3.37 along b and 3.26 along c of the calculated Pnma cell"}, "vCPU_hours": 24, "longest_run": "revPBE+D3 DFPT Γ-point phonons, permittivity and Born charges with their ground state (20 atoms, 180 k-points, 960-point k-mesh for the field's response in a reduced basis, spin-polarised): 91 min on 16 vCPUs (Intel Xeon)", "notes_on_the_results": {"notes": ["In revPBE+D3, whose gaps are usually too narrow, the least direct gap is only 0.62 eV, so the index and the figures that follow from it may be too large."]}}], "meta-GGAs": [{"method": "r²SCAN+D3, with HSE06's ε∞", "program": "dft", "structure_from": "r²SCAN+D3", "calculation": "the dielectric response", "magnetic_order_of_its_ground_state": "antiferromagnetic", "values": {"static permittivity": 27.2}, "details": {"static permittivity": "a mean over directions, with 25.8 along a, 29 along b and 26.8 along c of the calculated Pnma cell"}, "vCPU_hours": 17, "longest_run": "HSE06 DFPT permittivity and Born charges with their ground state (20 atoms, 24 k-points, spin-polarised): 8.4 min on 32 vCPUs (Intel Xeon)", "time_is_shared_with": ["HSE06"]}, {"method": "r²SCAN+D4, with HSE06's ε∞", "program": "dft", "structure_from": "r²SCAN+D4", "calculation": "the dielectric response", "magnetic_order_of_its_ground_state": "antiferromagnetic", "values": {"static permittivity": 27.6}, "details": {"static permittivity": "a mean over directions, with 26.1 along a, 29.6 along b and 27.1 along c of the calculated Pnma cell"}, "vCPU_hours": 18, "longest_run": "r²SCAN+D4 finite-difference Γ-point phonons with their ground state (20 atoms, 72 k-points, spin-polarised): 8.1 min on 16 vCPUs (AMD EPYC)", "time_is_shared_with": ["HSE06"]}, {"method": "r²SCAN+rVV10, with HSE06's ε∞", "program": "dft", "structure_from": "r²SCAN+rVV10", "calculation": "the dielectric response", "magnetic_order_of_its_ground_state": "antiferromagnetic", "values": {"static permittivity": 26.8}, "details": {"static permittivity": "a mean over directions, with 25.5 along a, 28.3 along b and 26.4 along c of the calculated Pnma cell"}, "vCPU_hours": 22, "longest_run": "r²SCAN+rVV10 finite-difference Γ-point phonons with their ground state (20 atoms, 72 k-points, spin-polarised): 26 min on 16 vCPUs (Intel Xeon)", "time_is_shared_with": ["HSE06"]}, {"method": "r²SCAN, with HSE06's ε∞", "program": "dft", "structure_from": "r²SCAN", "calculation": "the dielectric response", "magnetic_order_of_its_ground_state": "antiferromagnetic", "values": {"static permittivity": 28.1}, "details": {"static permittivity": "a mean over directions, with 26.5 along a, 30.2 along b and 27.5 along c of the calculated Pnma cell"}, "vCPU_hours": 20, "longest_run": "r²SCAN finite-difference Γ-point phonons with their ground state (20 atoms, 72 k-points, spin-polarised): 14 min on 16 vCPUs (Intel Xeon)", "time_is_shared_with": ["HSE06"]}], "functionals with a Hubbard U": [{"method": "PBE+U", "program": "dft", "structure_from": "PBE+U", "calculation": "the dielectric response", "magnetic_order_of_its_ground_state": "antiferromagnetic", "qualified_as": {"refractive index": "of the electrons alone, at long wavelengths", "birefringence": "of the electrons alone, at long wavelengths; in size"}, "values": {"static permittivity": 29.0, "electronic permittivity": 6.24, "refractive index": 2.5, "birefringence": 0.0832}, "details": {"static permittivity": "a mean over directions, with 26.5 along a, 32.6 along b and 28 along c of the calculated Pnma cell", "electronic permittivity": "a mean over directions, with 6.47 along a, 6.05 along b and 6.19 along c of the calculated Pnma cell", "refractive index": "a mean over directions, with 2.54 along a, 2.46 along b and 2.49 along c of the calculated Pnma cell"}, "vCPU_hours": 6.3, "longest_run": "PBE+U DFPT Γ-point phonons, permittivity and Born charges with their ground state (20 atoms, 72 k-points, 288-point k-mesh for the field's response in a reduced basis, spin-polarised): 24 min on 16 vCPUs (Intel Xeon)"}, {"method": "PBEsol+U", "program": "dft", "relaxed_again_from": "r²SCAN+U", "calculation": "the dielectric response", "magnetic_order_of_its_ground_state": "antiferromagnetic", "qualified_as": {"static permittivity": "on the crystal relaxed again in that, with a U of 3.5 eV on Fe", "electronic permittivity": "on the crystal relaxed again in that, with a U of 3.5 eV on Fe", "refractive index": "of the electrons alone, at long wavelengths, on the crystal relaxed again in that, with a U of 3.5 eV on Fe", "birefringence": "of the electrons alone, at long wavelengths, on the crystal relaxed again in that, with a U of 3.5 eV on Fe; in size"}, "values": {"static permittivity": 26.7, "electronic permittivity": 6.38, "refractive index": 2.53, "birefringence": 0.0878}, "details": {"static permittivity": "a mean over directions, with 25 along a, 28.8 along b and 26.4 along c of the calculated Pnma cell", "electronic permittivity": "a mean over directions, with 6.64 along a, 6.2 along b and 6.32 along c of the calculated Pnma cell", "refractive index": "a mean over directions, with 2.58 along a, 2.49 along b and 2.51 along c of the calculated Pnma cell"}, "vCPU_hours": 4.1, "longest_run": "PBEsol+U DFPT Γ-point phonons, permittivity and Born charges with their ground state (20 atoms, 72 k-points, 288-point k-mesh for the field's response in a reduced basis, spin-polarised): 14 min on 16 vCPUs (AMD EPYC)"}, {"method": "r²SCAN+U, with HSE06's ε∞", "program": "dft", "structure_from": "r²SCAN+U", "calculation": "the dielectric response", "magnetic_order_of_its_ground_state": "antiferromagnetic", "values": {"static permittivity": 23.5}, "details": {"static permittivity": "a mean over directions, with 21.5 along a, 25.8 along b and 23.4 along c of the calculated Pnma cell"}, "vCPU_hours": 19, "longest_run": "r²SCAN+U finite-difference Γ-point phonons with their ground state (20 atoms, 72 k-points, spin-polarised): 8.2 min on 16 vCPUs (AMD EPYC)", "time_is_shared_with": ["HSE06"]}], "hybrid functionals": [{"method": "B3LYP", "program": "dft", "structure_from": "B3LYP", "calculation": "the dielectric response", "magnetic_order_of_its_ground_state": "antiferromagnetic", "qualified_as": {"refractive index": "of the electrons alone, at long wavelengths", "birefringence": "of the electrons alone, at long wavelengths; in size"}, "values": {"static permittivity": 31.2, "electronic permittivity": 5.26, "refractive index": 2.29, "birefringence": 0.0642}, "details": {"static permittivity": "a mean over directions, with 27.9 along a, 36.2 along b and 29.6 along c of the calculated Pnma cell", "electronic permittivity": "a mean over directions, with 5.41 along a, 5.12 along b and 5.26 along c of the calculated Pnma cell", "refractive index": "a mean over directions, with 2.33 along a, 2.26 along b and 2.29 along c of the calculated Pnma cell"}, "vCPU_hours": 31, "longest_run": "B3LYP DFPT Γ-point phonons with their ground state (20 atoms, 24 k-points, spin-polarised): 44 min on 32 vCPUs (Intel Xeon)"}, {"method": "HSE06", "program": "dft", "structure_from": "r²SCAN+U", "calculation": "the dielectric response", "magnetic_order_of_its_ground_state": "antiferromagnetic", "qualified_as": {"electronic permittivity": "on the structure from r²SCAN+U", "refractive index": "on the structure from r²SCAN+U, of the electrons alone, at long wavelengths", "birefringence": "on the structure from r²SCAN+U, of the electrons alone, at long wavelengths; in size"}, "values": {"electronic permittivity": 4.95, "refractive index": 2.22, "birefringence": 0.0576}, "details": {"electronic permittivity": "a mean over directions, with 5.08 along a, 4.82 along b and 4.95 along c of the calculated Pnma cell", "refractive index": "a mean over directions, with 2.25 along a, 2.2 along b and 2.22 along c of the calculated Pnma cell"}, "vCPU_hours": 5.2, "longest_run": "HSE06 DFPT permittivity and Born charges with their ground state (20 atoms, 24 k-points, spin-polarised): 8.0 min on 32 vCPUs (Intel Xeon)", "time_is_shared_with": ["r²SCAN+U, with HSE06's ε∞"]}, {"method": "HSE06", "program": "dft", "structure_from": "HSE06", "calculation": "the dielectric response", "magnetic_order_of_its_ground_state": "antiferromagnetic", "qualified_as": {"refractive index": "of the electrons alone, at long wavelengths", "birefringence": "of the electrons alone, at long wavelengths; in size"}, "values": {"static permittivity": 25.7, "electronic permittivity": 4.95, "refractive index": 2.22, "birefringence": 0.055}, "details": {"static permittivity": "a mean over directions, with 23.1 along a, 28.8 along b and 25.3 along c of the calculated Pnma cell", "electronic permittivity": "a mean over directions, with 5.07 along a, 4.82 along b and 4.95 along c of the calculated Pnma cell", "refractive index": "a mean over directions, with 2.25 along a, 2.2 along b and 2.22 along c of the calculated Pnma cell"}, "vCPU_hours": 33, "longest_run": "HSE06 DFPT Γ-point phonons with their ground state (20 atoms, 24 k-points, spin-polarised): 53 min on 32 vCPUs (Intel Xeon)"}, {"method": "HSE06", "program": "dft", "structure_from": "r²SCAN", "calculation": "the dielectric response", "magnetic_order_of_its_ground_state": "antiferromagnetic", "qualified_as": {"electronic permittivity": "on the structure from r²SCAN", "refractive index": "on the structure from r²SCAN, of the electrons alone, at long wavelengths", "birefringence": "on the structure from r²SCAN, of the electrons alone, at long wavelengths; in size"}, "values": {"electronic permittivity": 4.95, "refractive index": 2.23, "birefringence": 0.0569}, "details": {"electronic permittivity": "a mean over directions, with 5.08 along a, 4.83 along b and 4.94 along c of the calculated Pnma cell", "refractive index": "a mean over directions, with 2.25 along a, 2.2 along b and 2.22 along c of the calculated Pnma cell"}, "vCPU_hours": 5.1, "longest_run": "HSE06 DFPT permittivity and Born charges with their ground state (20 atoms, 24 k-points, spin-polarised): 8.5 min on 32 vCPUs (Intel Xeon)", "time_is_shared_with": ["r²SCAN, with HSE06's ε∞"]}, {"method": "HSE06", "program": "dft", "structure_from": "r²SCAN+rVV10", "calculation": "the dielectric response", "magnetic_order_of_its_ground_state": "antiferromagnetic", "qualified_as": {"electronic permittivity": "on the structure from r²SCAN+rVV10", "refractive index": "on the structure from r²SCAN+rVV10, of the electrons alone, at long wavelengths", "birefringence": "on the structure from r²SCAN+rVV10, of the electrons alone, at long wavelengths; in size"}, "values": {"electronic permittivity": 4.96, "refractive index": 2.23, "birefringence": 0.0576}, "details": {"electronic permittivity": "a mean over directions, with 5.09 along a, 4.84 along b and 4.95 along c of the calculated Pnma cell", "refractive index": "a mean over directions, with 2.26 along a, 2.2 along b and 2.22 along c of the calculated Pnma cell"}, "vCPU_hours": 5.0, "longest_run": "HSE06 DFPT permittivity and Born charges with their ground state (20 atoms, 24 k-points, spin-polarised): 7.7 min on 32 vCPUs (Intel Xeon)", "time_is_shared_with": ["r²SCAN+rVV10, with HSE06's ε∞"]}, {"method": "HSE06", "program": "dft", "structure_from": "r²SCAN+D3", "calculation": "the dielectric response", "magnetic_order_of_its_ground_state": "antiferromagnetic", "qualified_as": {"electronic permittivity": "on the structure from r²SCAN+D3", "refractive index": "on the structure from r²SCAN+D3, of the electrons alone, at long wavelengths", "birefringence": "on the structure from r²SCAN+D3, of the electrons alone, at long wavelengths; in size"}, "values": {"electronic permittivity": 4.96, "refractive index": 2.23, "birefringence": 0.0574}, "details": {"electronic permittivity": "a mean over directions, with 5.09 along a, 4.83 along b and 4.95 along c of the calculated Pnma cell", "refractive index": "a mean over directions, with 2.26 along a, 2.2 along b and 2.22 along c of the calculated Pnma cell"}, "vCPU_hours": 5.1, "longest_run": "HSE06 DFPT permittivity and Born charges with their ground state (20 atoms, 24 k-points, spin-polarised): 8.4 min on 32 vCPUs (Intel Xeon)", "time_is_shared_with": ["r²SCAN+D3, with HSE06's ε∞"]}, {"method": "HSE06", "program": "dft", "structure_from": "r²SCAN+D4", "calculation": "the dielectric response", "magnetic_order_of_its_ground_state": "antiferromagnetic", "qualified_as": {"electronic permittivity": "on the structure from r²SCAN+D4", "refractive index": "on the structure from r²SCAN+D4, of the electrons alone, at long wavelengths", "birefringence": "on the structure from r²SCAN+D4, of the electrons alone, at long wavelengths; in size"}, "values": {"electronic permittivity": 4.96, "refractive index": 2.23, "birefringence": 0.0575}, "details": {"electronic permittivity": "a mean over directions, with 5.09 along a, 4.83 along b and 4.95 along c of the calculated Pnma cell", "refractive index": "a mean over directions, with 2.26 along a, 2.2 along b and 2.22 along c of the calculated Pnma cell"}, "vCPU_hours": 4.4, "longest_run": "HSE06 DFPT permittivity and Born charges with their ground state (20 atoms, 24 k-points, spin-polarised): 7.3 min on 32 vCPUs (Intel Xeon)", "time_is_shared_with": ["r²SCAN+D4, with HSE06's ε∞"]}, {"method": "HSE06+D3", "program": "dft", "structure_from": "HSE06+D3", "calculation": "the dielectric response", "magnetic_order_of_its_ground_state": "antiferromagnetic", "qualified_as": {"refractive index": "of the electrons alone, at long wavelengths", "birefringence": "of the electrons alone, at long wavelengths; in size"}, "values": {"static permittivity": 23.6, "electronic permittivity": 4.96, "refractive index": 2.23, "birefringence": 0.0558}, "details": {"static permittivity": "a mean over directions, with 21.5 along a, 25.8 along b and 23.6 along c of the calculated Pnma cell", "electronic permittivity": "a mean over directions, with 5.08 along a, 4.83 along b and 4.95 along c of the calculated Pnma cell", "refractive index": "a mean over directions, with 2.25 along a, 2.2 along b and 2.23 along c of the calculated Pnma cell"}, "vCPU_hours": 26, "longest_run": "HSE06+D3 DFPT Γ-point phonons with their ground state (20 atoms, 24 k-points, spin-polarised): 36 min on 32 vCPUs (Intel Xeon)"}, {"method": "HSEsol", "program": "dft", "structure_from": "HSEsol", "calculation": "the dielectric response", "magnetic_order_of_its_ground_state": "antiferromagnetic", "qualified_as": {"refractive index": "of the electrons alone, at long wavelengths", "birefringence": "of the electrons alone, at long wavelengths; in size"}, "values": {"static permittivity": 24.1, "electronic permittivity": 5.03, "refractive index": 2.24, "birefringence": 0.057}, "details": {"static permittivity": "a mean over directions, with 22 along a, 26.3 along b and 24 along c of the calculated Pnma cell", "electronic permittivity": "a mean over directions, with 5.16 along a, 4.9 along b and 5.02 along c of the calculated Pnma cell", "refractive index": "a mean over directions, with 2.27 along a, 2.21 along b and 2.24 along c of the calculated Pnma cell"}, "vCPU_hours": 30, "longest_run": "HSEsol DFPT Γ-point phonons with their ground state (20 atoms, 24 k-points, spin-polarised): 46 min on 32 vCPUs (Intel Xeon)"}, {"method": "PBE0", "program": "dft", "structure_from": "PBE0", "calculation": "the dielectric response", "magnetic_order_of_its_ground_state": "antiferromagnetic", "qualified_as": {"refractive index": "of the electrons alone, at long wavelengths", "birefringence": "of the electrons alone, at long wavelengths; in size"}, "values": {"static permittivity": 25.7, "electronic permittivity": 4.91, "refractive index": 2.22, "birefringence": 0.054}, "details": {"static permittivity": "a mean over directions, with 23 along a, 28.7 along b and 25.3 along c of the calculated Pnma cell", "electronic permittivity": "a mean over directions, with 5.03 along a, 4.79 along b and 4.92 along c of the calculated Pnma cell", "refractive index": "a mean over directions, with 2.24 along a, 2.19 along b and 2.22 along c of the calculated Pnma cell"}, "vCPU_hours": 20, "longest_run": "PBE0 DFPT Γ-point phonons with their ground state (20 atoms, 24 k-points, spin-polarised): 27 min on 32 vCPUs (AMD EPYC)"}]}, "without_a_value": [{"methods": ["the dielectric response, on r²SCANh"], "why": "It ran, and gave no value of this that we count. Its report says: A magnet's response isn't set up here in r²SCANh."}, {"methods": ["the dielectric response, on r²SCAN0"], "why": "It ran, and gave no value of this that we count. Its report says: A magnet's response isn't set up here in r²SCAN0."}, {"methods": ["the dielectric response, on LDA"], "why": "Our set-up doesn't run it: A permittivity needs an insulator, and this crystal has no gap, or almost none. That goes by its ground state in LDA, and not by the real crystal."}, {"methods": ["the dielectric response, on BLYP"], "why": "Our set-up doesn't run it: A permittivity needs an insulator, and this crystal has no gap, or almost none. That goes by its ground state in BLYP, and not by the real crystal."}]}